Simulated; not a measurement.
{"material": "amorphous Sn₀.₆La₀.₄O₁.₈ on 4H-SiC", "family": "amorphous insulators on GaN and silicon carbide", "design": {"channel": "4H-SiC", "host": "Sn", "guest": "La", "share": 0.4, "nitrogen": 0}, "what": "band alignment of amorphous Sn₀.₆La₀.₄O₁.₈ on 4H-SiC(0001)", "method": "The line-up is the mean of 10 stacks in r²SCAN, and the insulator's edges are the median of 6 vibrating cells in dielectric-dependent PBE0. All were quenched with the learned potential PET-MAD. The channel's edges are HSE06's, with spin–orbit coupling. The code is our DFT code, but for the channel's lattice and spin–orbit shift and the permittivity, which are VASP's. The interfaces are abrupt, with no interlayer. A stack has a gap if r²SCAN gives it over 0.3 eV at its one k-point. The others are averaged in, and the barriers are unsound if they are the majority. The optical permittivity is from r²SCAN in VASP.", "check_against_measurements": {"summary": "Barriers for holes were compared with 18 photoemission values from three groups, mostly of simple oxides on GaN. A change of insulator within one group's values was 0.63 eV off, against 1.03 eV for predicting no change, but among the metal oxides alone it was hardly better than predicting no change. Barriers for electrons failed the same check (1.6 eV off, no better than no change), and oxynitrides, the interface's own dipole and the other properties are unchecked.", "properties": {"barrier for holes": {"bar": "missed, with an error in a change of 0.63 eV, where 0.5 was allowed and predicting no change gives 1.03", "least_change_taken_as_resolved": "0.65 eV"}}, "failed": {"barrier for electrons": "an error in a change of 1.63 eV, against a bar of 0.50 and 1.60 for predicting no change"}}, "known_limit": "Against 12 measured cases on GaN and SiC, ten of this method's conduction edges were within about 0.8 eV, as often high as low. MgO's was about 3 eV too low, and that of an oxide of Al and Ti 1.5 eV too high. So a change in the barrier for electrons between insulators was no better than predicting none.", "caveats": ["By our own rule, a cell is partly crystallised if its cations' strongest Bragg peak is over half a perfect crystal's. Glassy ones have 0.15 to 0.4 of it, and some lie between.", "The hybrid's gaps of these glasses can miss those of real films by about 2 eV either way. Silica's is 9.9 eV against a measured 8.9 (Afanas'ev and Stesmans, 2000), and MgO's barriers on GaN are 2.3 eV for holes and 0.1 for electrons, against a measured 1.2 and 2.8 (Supardan and colleagues, 2019)."], "percent_of_stacks_with_a_gap": 60.0, "channel_gap_ev": 3.137, "values": {"electron_barrier_ev": -1.04, "hole_barrier_ev": 1.931, "insulator_gap_ev": 4.028, "density_g_cm3": 6.166, "optical_permittivity": 3.949}, "standard_errors_of_sampling": {"electron_barrier_ev": 0.125, "hole_barrier_ev": 0.118, "insulator_gap_ev": 0.092, "density_g_cm3": 0.075, "optical_permittivity": 0.039}, "partly_crystallised_but_counted_with_the_rest": {"stacks": "1 of 10", "cells_of_the_glass": "0 of 6"}, "definitions": "The barrier for holes is the channel's valence edge less the insulator's, and that for electrons is the insulator's conduction edge less the channel's. By our own rule, the glass's valence edge passes over one filled level for every 20 anions, which in oxides usually puts it 0.2 to 0.7 eV under the highest, and with nitrogen can put it further. Its conduction edge passes over up to as many empty levels that are spread over fewer than ten atoms.", "run_times": ["r²SCAN and HSE06 on the channel's crystal in our DFT code (8 atoms): 8 s on 16 vCPUs (Intel Xeon).", "melt, quench and vibrations of the glass with PET-MAD, 6 runs (98 atoms): 1,470 to 5,160 s each on 4 vCPUs (AMD EPYC).", "r²SCAN relaxation of the glass in our DFT code, 6 runs (98 atoms): 181 to 805 s each on 16 vCPUs (AMD EPYC, Intel Xeon).", "levels of the glass in our DFT code, once with HSE06 and twice with dielectric-dependent PBE0, 6 runs (98 atoms): 335 to 535 s each on 16 vCPUs (AMD EPYC, Intel Xeon).", "melt and quench of the insulator on the channel with PET-MAD, 10 runs (278 atoms): 742 to 1,832 s each on 16 vCPUs (AMD EPYC, Intel Xeon).", "r²SCAN relaxation of the stack in our DFT code, 10 runs (374 atoms): 256 to 537 s each on 16 vCPUs (Intel Xeon)."]}